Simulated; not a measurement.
{"series": "recombinative desorption, as the site changes (reaction: C₂H₅* + H* → C₂H₆(g); crystal: InN; face: (10-10); cover of the other sites: none)", "what_changes": "the site", "about": "These values are gathered from the members' own records, and the series may have further members that aren't given here. A pair of members is compared in the methods that have both. The methods disagree on it if two put it in opposite orders, each by more than any stated margin, and it's otherwise too close to tell if one is within that margin. Signs are counted likewise. A percentage is null where the mean size is within the margin. Agreement between methods doesn't show that they're right.", "quantities": [{"quantity": "the barrier from the lowest earlier minimum on the surface to the saddle, in eV", "methods_and_checks": ["Plane-wave PAW DFT on slabs in the DFT code, with no zero-point terms. A learned potential proposed the structures, r²SCAN+rVV10 converged them, and any other method is a single point on those. This sort of step missed our check against measurements. Against 6 measured barriers to the desorption of H₂ from Si, Ge and diamond, and of HCl and HBr from Ge, with zero-point terms added and the lowest of our mechanisms for each, r²SCAN+rVV10 was off by 0.33 eV on average (15% of their mean size), and too high in 4. On the same structures the error was 0.34 eV (15%) in HSE06-D3(BJ), 0.43 eV (19%) in rev-vdW-DF2, 0.49 eV (21%) in RPBE. Of 8 differences over 0.3 eV between those cases, r²SCAN+rVV10 had the right sign in 8, and was off by 0.63 eV (39%) on average. Most of the references rest on desorption peaks with an assumed prefactor, and are uncertain by about 15%. The largest misses, on diamond, are each for one mechanism. RPBE has no dispersion term, so can put a state that dispersion binds, as it does a large adsorbed molecule, far too high. The methods' agreement is therefore also counted without it."], "members": [{"member": "at two bonded surface atoms (In–C₂H₅ and N–H)", "r²SCAN+rVV10": 2.38, "HSE06-D3(BJ)": 2.46, "rev-vdW-DF2": 2.31, "RPBE": 2.32}, {"member": "at two top atoms that face each other across a trough (In–C₂H₅ and N–H)", "r²SCAN+rVV10": 1.6, "HSE06-D3(BJ)": 1.69, "rev-vdW-DF2": 1.54, "RPBE": 1.71}], "agreement": {"margin": 0.03, "all methods but RPBE": {"on_each_member's_sign": {"agree": 2, "disagree": 0}, "on_each_pair's_order": {"agree": 1, "disagree": 0}}, "all methods": {"on_each_member's_sign": {"agree": 2, "disagree": 0}, "on_each_pair's_order": {"agree": 1, "disagree": 0}}, "HSE06-D3(BJ) against r²SCAN+rVV10": {"on_each_member's_sign": {"agree": 2, "disagree": 0}, "on_each_pair's_order": {"agree": 1, "disagree": 0}, "mean_difference": 0.085, "mean_absolute_difference_as_percent_of_the_mean_size": 4.3, "mean_absolute_difference_in_changes_between_members_as_percent_of_their_mean_size": 1.3}, "rev-vdW-DF2 against r²SCAN+rVV10": {"on_each_member's_sign": {"agree": 2, "disagree": 0}, "on_each_pair's_order": {"agree": 1, "disagree": 0}, "mean_difference": -0.065, "mean_absolute_difference_as_percent_of_the_mean_size": 3.3, "mean_absolute_difference_in_changes_between_members_as_percent_of_their_mean_size": 1.3}, "RPBE against r²SCAN+rVV10": {"on_each_member's_sign": {"agree": 2, "disagree": 0}, "on_each_pair's_order": {"agree": 1, "disagree": 0}, "mean_difference": 0.025, "mean_absolute_difference_as_percent_of_the_mean_size": 4.3, "mean_absolute_difference_in_changes_between_members_as_percent_of_their_mean_size": 21.8}}}, {"quantity": "the largest rise on the whole way from the reactants to the products, any desorption included, in eV", "methods_and_checks": ["Plane-wave PAW DFT on slabs in the DFT code, with no zero-point terms. A learned potential proposed the structures, r²SCAN+rVV10 converged them, and any other method is a single point on those. This sort of step missed our check against measurements. Against 6 measured barriers to the desorption of H₂ from Si, Ge and diamond, and of HCl and HBr from Ge, with zero-point terms added and the lowest of our mechanisms for each, r²SCAN+rVV10 was off by 0.33 eV on average (15% of their mean size), and too high in 4. On the same structures the error was 0.34 eV (15%) in HSE06-D3(BJ), 0.43 eV (19%) in rev-vdW-DF2, 0.49 eV (21%) in RPBE. Of 8 differences over 0.3 eV between those cases, r²SCAN+rVV10 had the right sign in 8, and was off by 0.63 eV (39%) on average. Most of the references rest on desorption peaks with an assumed prefactor, and are uncertain by about 15%. The largest misses, on diamond, are each for one mechanism. RPBE has no dispersion term, so can put a state that dispersion binds, as it does a large adsorbed molecule, far too high. The methods' agreement is therefore also counted without it."], "members": [{"member": "at two bonded surface atoms (In–C₂H₅ and N–H)", "r²SCAN+rVV10": 2.38, "HSE06-D3(BJ)": 2.46, "rev-vdW-DF2": 2.31, "RPBE": 2.32}, {"member": "at two top atoms that face each other across a trough (In–C₂H₅ and N–H)", "r²SCAN+rVV10": 1.6, "HSE06-D3(BJ)": 1.69, "rev-vdW-DF2": 1.54, "RPBE": 1.71}], "agreement": {"margin": 0.03, "all methods but RPBE": {"on_each_member's_sign": {"agree": 2, "disagree": 0}, "on_each_pair's_order": {"agree": 1, "disagree": 0}}, "all methods": {"on_each_member's_sign": {"agree": 2, "disagree": 0}, "on_each_pair's_order": {"agree": 1, "disagree": 0}}, "HSE06-D3(BJ) against r²SCAN+rVV10": {"on_each_member's_sign": {"agree": 2, "disagree": 0}, "on_each_pair's_order": {"agree": 1, "disagree": 0}, "mean_difference": 0.085, "mean_absolute_difference_as_percent_of_the_mean_size": 4.3, "mean_absolute_difference_in_changes_between_members_as_percent_of_their_mean_size": 1.3}, "rev-vdW-DF2 against r²SCAN+rVV10": {"on_each_member's_sign": {"agree": 2, "disagree": 0}, "on_each_pair's_order": {"agree": 1, "disagree": 0}, "mean_difference": -0.065, "mean_absolute_difference_as_percent_of_the_mean_size": 3.3, "mean_absolute_difference_in_changes_between_members_as_percent_of_their_mean_size": 1.3}, "RPBE against r²SCAN+rVV10": {"on_each_member's_sign": {"agree": 2, "disagree": 0}, "on_each_pair's_order": {"agree": 1, "disagree": 0}, "mean_difference": 0.025, "mean_absolute_difference_as_percent_of_the_mean_size": 4.3, "mean_absolute_difference_in_changes_between_members_as_percent_of_their_mean_size": 21.8}}}, {"quantity": "the reaction energy, in eV", "methods_and_checks": ["Plane-wave PAW DFT on slabs in the DFT code, with no zero-point terms. A learned potential proposed the structures, r²SCAN+rVV10 converged them, and any other method is a single point on those. This sort of step missed our check against measurements. Against 6 measured barriers to the desorption of H₂ from Si, Ge and diamond, and of HCl and HBr from Ge, with zero-point terms added and the lowest of our mechanisms for each, r²SCAN+rVV10 was off by 0.33 eV on average (15% of their mean size), and too high in 4. On the same structures the error was 0.34 eV (15%) in HSE06-D3(BJ), 0.43 eV (19%) in rev-vdW-DF2, 0.49 eV (21%) in RPBE. Of 8 differences over 0.3 eV between those cases, r²SCAN+rVV10 had the right sign in 8, and was off by 0.63 eV (39%) on average. Most of the references rest on desorption peaks with an assumed prefactor, and are uncertain by about 15%. The largest misses, on diamond, are each for one mechanism. RPBE has no dispersion term, so can put a state that dispersion binds, as it does a large adsorbed molecule, far too high. The methods' agreement is therefore also counted without it."], "members": [{"member": "at two bonded surface atoms (In–C₂H₅ and N–H)", "r²SCAN+rVV10": 1.69, "HSE06-D3(BJ)": 1.81, "rev-vdW-DF2": 1.48, "RPBE": 0.96}, {"member": "at two top atoms that face each other across a trough (In–C₂H₅ and N–H)", "r²SCAN+rVV10": 1.2, "HSE06-D3(BJ)": 1.29, "rev-vdW-DF2": 1.05, "RPBE": 0.64}], "agreement": {"margin": 0.03, "all methods but RPBE": {"on_each_member's_sign": {"agree": 2, "disagree": 0}, "on_each_pair's_order": {"agree": 1, "disagree": 0}}, "all methods": {"on_each_member's_sign": {"agree": 2, "disagree": 0}, "on_each_pair's_order": {"agree": 1, "disagree": 0}}, "HSE06-D3(BJ) against r²SCAN+rVV10": {"on_each_member's_sign": {"agree": 2, "disagree": 0}, "on_each_pair's_order": {"agree": 1, "disagree": 0}, "mean_difference": 0.105, "mean_absolute_difference_as_percent_of_the_mean_size": 7.3, "mean_absolute_difference_in_changes_between_members_as_percent_of_their_mean_size": 6.1}, "rev-vdW-DF2 against r²SCAN+rVV10": {"on_each_member's_sign": {"agree": 2, "disagree": 0}, "on_each_pair's_order": {"agree": 1, "disagree": 0}, "mean_difference": -0.18, "mean_absolute_difference_as_percent_of_the_mean_size": 12.5, "mean_absolute_difference_in_changes_between_members_as_percent_of_their_mean_size": 12.2}, "RPBE against r²SCAN+rVV10": {"on_each_member's_sign": {"agree": 2, "disagree": 0}, "on_each_pair's_order": {"agree": 1, "disagree": 0}, "mean_difference": -0.645, "mean_absolute_difference_as_percent_of_the_mean_size": 44.6, "mean_absolute_difference_in_changes_between_members_as_percent_of_their_mean_size": 34.7}}}]}